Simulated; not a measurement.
{"formula": "Ag7ZnAl4", "space_group": "C2/m", "property": "relaxed structure and formation energy", "method": {"name": "r²SCAN", "program": "dft", "known_error": "On alloys and other crystals with few anions or none in our tests, it missed measured formation enthalpies by 0.05 eV per atom and volumes by 1.5% on average. Its competing phases and elements may have used any of our builds. Put on one zero, their energies agreed within 0.13 meV per atom in nine of ten, but about one magnetic run in fifty ended in another state."}, "notes": ["DFT took every step of the relaxation. No distortion of lower symmetry was looked for, except any that an order of spins or orbitals brings, so the crystal may be unstable against one.", "The hull is built from a list of measured and predicted phases of these elements, in the same method. Most of those were relaxed by a learned potential and then loosely by DFT, which in a few left the potential's cell as it was.", "In our tests the cohesive energies of 22 transition metals missed by 0.4 eV per atom on average, and a compound carries its elements' errors in proportion.", "The states at the Fermi level are averaged over about 0.1 eV.", "A label such as Ag1 counts that element's sites, in the structure's order.", "The formation energy is relative to fcc Ag, hcp Zn and fcc Al.", "Our list of phases has no other structure of this formula, so none was compared."], "caution": "Some of these results are doubtful; see the notes after them.", "structure": {"cell": {"a": 8.469, "b": 4.164, "c": 11.254, "beta": 101.63}, "sites": [["Ag", "2a", 0, 0, 0], ["Ag", "4i", 0.0035, 0, 0.7419], ["Ag", "4i", 0.3322, 0, 0.5815], ["Ag", "4i", 0.3338, 0, 0.8397], ["Zn", "2c", 0, 0, 0.5], ["Al", "4i", 0.3326, 0, 0.3358], ["Al", "4i", 0.3333, 0, 0.0851]], "relaxed_in": "r²SCAN", "before_relaxation": {"source": "a calculated one from the Alexandria database", "space_group": "C2/m", "cell": {"a": 8.311, "b": 4.275, "c": 11.408, "beta": 98.09}, "sites": [["Ag", "2a", 0, 0, 0], ["Ag", "4i", 0.0039, 0, 0.7403], ["Ag", "4i", 0.3329, 0, 0.5832], ["Ag", "4i", 0.3348, 0, 0.8441], ["Zn", "2c", 0, 0, 0.5], ["Al", "4i", 0.332, 0, 0.3366], ["Al", "4i", 0.3333, 0, 0.0876]]}}, "values": {"formation_energy_eV_per_atom": -0.021, "energy_above_hull_meV_per_atom": 31, "cohesive_energy_eV_per_atom": 3.01, "band_gap_eV": 0.0, "states_at_fermi_level_per_eV_per_atom": 0.21, "unenhanced_sommerfeld_coefficient_mJ_per_K2_per_mol_of_atoms": 0.51, "density_g_per_cm3": 7.93, "volume_Å3_per_atom": 16.2, "magnetic_order": "none", "dimensions_of_bonding": 3, "is_polar": false, "nearest_neighbours_Å": {"Ag–Zn": 2.72, "Ag–Al": 2.74}, "neighbours": {"Ag1": "6 Al at 2.79 Å and 6 Ag (2 at 2.91 and 4 at 2.92 Å) [cuboctahedron]", "Ag2": "1 Zn at 2.72 Å, 5 Al (2 at 2.74, 1 at 2.80 and 2 at 2.99 Å) and 6 Ag at 2.79 to 2.94 Å [cuboctahedron]", "Ag3": "4 Al (3 at 2.77 and 1 at 2.80 Å), 3 Zn at 2.78 Å and 5 Ag (1 at 2.90, 2 at 2.93 and 2 at 2.94 Å) [cuboctahedron]", "Ag4": "6 Al at 2.75 to 3.02 Å and 6 Ag at 2.79 to 2.92 Å [cuboctahedron]", "Zn": "8 Ag (2 at 2.72 and 6 at 2.78 Å) and 4 Al at 2.95 Å [cuboctahedron]", "Al1": "9 Ag at 2.74 to 3.02 Å, 1 Al at 2.82 Å and 2 Zn at 2.95 Å [cuboctahedron]", "Al2": "9 Ag at 2.75 to 2.99 Å and 3 Al (1 at 2.82 and 2 at 2.98 Å) [cuboctahedron]"}, "lowest_mixture_of_other_formulas": [{"formula": "AgAl", "space_group": "Pmmn", "share_of_atoms": 0.458, "formation_energy_eV_per_atom": -0.043, "structure_is_from": "Alexandria"}, {"formula": "Ag3Al", "space_group": "R3", "share_of_atoms": 0.417, "formation_energy_eV_per_atom": -0.064, "structure_is_from": "the Materials Project"}, {"formula": "AgZn2", "space_group": "Fd-3m", "share_of_atoms": 0.125, "formation_energy_eV_per_atom": -0.048, "structure_is_by_analogy": true}], "energy_above_that_mixture_meV_per_atom": 31}, "notes_on_the_results": {"notes": ["Started from a learned potential's guess instead, DFT relaxes the crystal into another form, which isn't clearly lower.", "No lower state came from starting with parallel spins."]}, "run_times": {"relaxation_and_ground_state": ["The learned potential PET-MAD, first guess at the structure, which DFT may not use (12 atoms): 10 s on 4 vCPUs (Intel Xeon).", "r²SCAN single point, 4 runs (12 atoms): from 13 s (189 k-points, light settings) to 16 s (48 k-points, spin-polarised) on 4 vCPUs (AMD EPYC), summing to 58 s.", "r²SCAN single point, 6 runs (12 atoms): from 8 s (189 k-points, spin-polarised, light settings) to 13 s (540 k-points) on 16 vCPUs (AMD EPYC), summing to 62 s.", "r²SCAN relaxation, 5 runs (12 atoms): from 8 s (80 k-points, 4 steps) to 28 s (540 k-points, 6 steps) on 16 vCPUs (AMD EPYC), summing to 87 s.", "r²SCAN single point with band energies (12 atoms, 240 k-points, bands at 333 k-points): 19 s on 16 vCPUs (AMD EPYC).", "Together these used 49 vCPU-minutes."]}}